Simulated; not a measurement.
{"material": "amorphous Sb₄₂P₁₀Te₃₀Se₁₈", "family": "selector and phase-change alloys", "design": {"base": "Sb", "second": "Te", "second_percent": 30, "third": "Se", "third_percent": 18, "fourth": "P", "fourth_percent": 10}, "nominal_atomic_percent": {"P": 10.0, "Sb": 42.0, "Se": 18.0, "Te": 30.0}, "method": "One cell of this glass, which learned potentials quenched from the melt and DFT then relaxed. One cell's values scatter about the glass's. The melts were cooled under a load, which was chosen to bring six trial glasses near their measured densities. So fast a quench leaves more disorder than a real glass has, and the composition may really crystallise or unmix. VASP then calculated the cells in r²SCAN+rVV10 at one k-point, without spin. A cell counts as relaxed if no force is over 0.15 eV/Å. A learned potential proposes how the ions follow a strain or a field, and directions in which it slides are pinned. That can leave one cell's modulus a fifth too high. The moduli are Voigt's averages, an upper bound. Neighbours are counted within 0.4 Å of the sum of their covalent radii but not across four-membered rings, and their means are over the atoms. The mean bond length averages each kind of bond's median. The formation energy is from the elements' crystals and molecules, whose runs had their own cutoff and k-meshes, with no correction. The electrons' responses are plain r²SCAN's. The spectrum is of independent electrons on a finer mesh, with the empty bands raised by HSE06's shift. Tauc's line is fitted where α is 100,000 to 400,000 per cm. The index is at 1550 nm, from that spectrum alone. The index leaves out the defects' absorption, below the Tauc gap or under 0.25 eV in r²SCAN. A nearly gapless cell's index can be a fifth from the others'.", "check_against_measurements": {"summary": "Against measurements on chalcogenide films and glasses, this method's mean error, and its root-mean-square error in a change, were: density 3% low and 4% (32 cases, and 1 with no value); Young's modulus 14% low and 20% (32 cases); index 7% high and 11% (18 cases); dielectric constant κ 4% high and 24% (8 cases, and 2 with no value); Tauc gap 22% low and 29% (27 cases). Over amorphous materials of all sorts, they were 1% high and 2% for 50 bond lengths, and 1% high and 13% for 53 coordination numbers. Between like materials the Tauc gap did no better than predicting no change. There were too few cases to judge dielectric constant κ. No formation energy or thermal conductivity was compared.", "properties": {"density": {"bar": "met", "least_change_taken_as_resolved": "10%"}, "Young's modulus": {"bar": "missed, with an error in a change of 20%, against a bar of 13% and 44% for predicting no change", "least_change_taken_as_resolved": "22%"}, "refractive index": {"bar": "missed, with an error in a change of 11%, against a bar of 3.5% and 22% for predicting no change", "least_change_taken_as_resolved": "13%"}, "mean bond length": {"bar": "missed, with an error in a change of 2.7% among films, against a bar of 2% and 22% for predicting no change", "least_change_taken_as_resolved": "4%"}, "mean coordination number": {"bar": "missed, with an error in a change of 13% (15% among films), against a bar of 10% and 69% for predicting no change", "least_change_taken_as_resolved": "17%"}}, "failed": {"Tauc gap, between like materials": "an error in a change of 29%, against a bar of 9% and 24% for predicting no change"}}, "atoms_in_the_cell": {"P": 10, "Sb": 42, "Se": 18, "Te": 30}, "density_g_per_cm3": 5.502, "youngs_modulus_gpa": 21.815, "mean_coordination": 2.56, "mean_bond_length_angstrom": 2.744, "formation_energy_ev_per_atom": -0.016, "refractive_index": 4.571, "tauc_gap_ev": 0.723, "bulk_modulus_gpa": 18.865, "shear_modulus_gpa": 8.344, "hse06_gap_between_levels_at_gamma_ev": 0.531, "failures": ["It gave no response to a field. Its ε∞ was very uneven or far too large, as a level in the gap can make it, and is left out."], "structure_from_the_learned_potential": {"cubic_cell_side_angstrom": 14.543, "positions_angstrom": {"P": [[7.879, 5.103, 8.335], [6.542, 5.396, 6.55], [8.181, 3.225, 5.009], [7.972, 5.434, 4.898], [6.366, 7.574, 7.013], [4.039, 4.31, 9.2], [7.185, 7.078, 9.044], [11.594, 2.891, 5.559], [9.861, 5.337, 7.255], [9.732, 3.224, 6.636]], "Sb": [[5.341, 11.675, 2.642], [14.355, 2.877, 14.214], [10.678, 2.301, 1.577], [4.906, 6.57, 10.269], [13.636, 12.835, 7.537], [0.488, 6.518, 12.121], [6.224, 2.267, 6.48], [11.864, 14.459, 4.365], [9.253, 1.46, 8.782], [5.779, 11.668, 10.72], [11.681, 11.576, 11.663], [2.564, 0.247, 7.55], [13.118, 2.537, 7.683], [4.241, 10.691, 7.131], [12.914, 10.248, 4.502], [6.031, 6.496, 3.264], [3.026, 2.94, 6.394], [11.148, 5.812, 14.301], [2.523, 8.385, 3.79], [5.102, 1.037, 3.747], [8.274, 13.432, 0.176], [8.787, 8.874, 11.378], [5.913, 5.831, 12.919], [3.531, 14.318, 12.429], [1.304, 13.24, 10.904], [1.68, 13.036, 4.041], [7.759, 10.94, 5.538], [11.951, 5.108, 8.867], [8.778, 0.25, 3.805], [11.259, 14.453, 11.923], [2.801, 3.314, 11.297], [11.915, 5.408, 4.784], [9.666, 10.652, 13.524], [6.113, 2.802, 9.453], [13.532, 11.461, 14.027], [14.228, 9.724, 10.178], [10.584, 8.551, 8.62], [2.869, 4.805, 2.34], [13.738, 6.427, 6.913], [8.468, 2.648, 12.547], [14.336, 4.546, 3.451], [2.174, 14.418, 0.49]], "Se": [[9.943, 3.37, 10.355], [8.415, 12.44, 2.717], [2.677, 1.968, 3.935], [2.825, 5.494, 12.827], [3.473, 11.072, 9.656], [3.095, 5.854, 4.716], [4.37, 13.347, 5.011], [5.714, 9.744, 4.438], [12.775, 8.991, 7.288], [6.222, 9.216, 11.609], [4.656, 12.064, 13.023], [11.579, 0.339, 8.862], [1.043, 0.991, 9.567], [10.016, 4.994, 1.905], [0.495, 3.837, 6.22], [14.322, 0.258, 6.036], [6.743, 10.663, 7.926], [2.387, 2.468, 0.014]], "Te": [[14.054, 5.595, 0.636], [11.321, 3.004, 13.443], [11.19, 12.306, 6.114], [12.138, 8.124, 11.189], [3.889, 7.86, 7.329], [1.03, 11.118, 6.12], [14.159, 14.331, 12.945], [7.734, 14.329, 6.4], [11.065, 13.91, 0.291], [7.925, 1.689, 0.878], [8.224, 14.47, 11.583], [13.823, 1.914, 2.481], [11.681, 9.164, 0.315], [3.465, 7.463, 1.289], [6.367, 9.859, 0.556], [7.887, 7.722, 1.471], [13.385, 12.515, 2.727], [14.33, 8.101, 3.13], [9.228, 8.548, 5.72], [4.953, 0.18, 9.229], [14.392, 3.96, 11.138], [9.761, 11.192, 9.316], [1.264, 7.455, 9.558], [5.506, 3.024, 12.689], [8.704, 6.035, 12.319], [4.958, 0.033, 1.075], [2.525, 11.106, 2.065], [5.595, 4.031, 2.011], [1.054, 10.119, 12.678], [10.597, 9.07, 3.24]]}}, "structure_relaxed_by_dft": {"cubic_cell_side_angstrom": 14.769, "positions_angstrom": {"P": [[7.84, 5.224, 8.4], [6.602, 5.588, 6.542], [8.265, 3.433, 5.045], [8.068, 5.613, 4.899], [6.43, 7.736, 7.113], [4.029, 4.373, 9.288], [7.136, 7.171, 9.152], [11.616, 2.927, 5.795], [9.887, 5.457, 7.475], [9.722, 3.39, 6.77]], "Sb": [[5.624, 11.981, 2.899], [14.439, 2.879, 14.492], [10.66, 3.055, 1.84], [4.911, 6.583, 10.4], [13.836, 13.037, 7.537], [0.637, 6.555, 12.352], [6.217, 2.46, 6.367], [12.362, 14.222, 4.159], [9.121, 1.556, 8.87], [5.701, 11.615, 11.141], [11.729, 11.573, 11.937], [2.692, 0.316, 7.515], [12.942, 2.585, 7.971], [4.446, 10.927, 7.339], [13.241, 10.2, 4.587], [6.177, 6.663, 3.243], [3.078, 3.016, 6.299], [11.542, 6.108, 14.337], [2.654, 8.441, 3.872], [5.101, 1.089, 3.695], [8.658, 13.542, 0.488], [8.699, 9.059, 11.629], [6.201, 5.905, 12.939], [3.594, 14.501, 12.553], [1.346, 13.719, 10.812], [1.796, 13.236, 4.157], [7.995, 11.125, 5.839], [11.812, 5.04, 9.206], [9.245, 0.455, 4.0], [11.383, 14.476, 12.136], [2.824, 3.316, 11.389], [12.153, 5.362, 5.04], [9.791, 10.625, 13.9], [6.095, 2.831, 9.421], [13.781, 11.538, 14.207], [14.58, 9.795, 10.358], [10.72, 8.823, 8.818], [2.991, 5.009, 2.127], [13.783, 6.314, 7.331], [8.485, 2.05, 12.82], [14.641, 4.446, 3.837], [2.195, 14.666, 0.329]], "Se": [[9.766, 3.264, 10.746], [9.068, 12.785, 3.013], [2.732, 2.12, 3.85], [2.973, 5.51, 13.005], [3.524, 11.183, 9.808], [3.228, 5.913, 4.594], [4.318, 13.782, 5.199], [5.94, 10.028, 4.662], [12.933, 8.82, 7.382], [6.15, 9.19, 12.133], [4.289, 12.094, 13.255], [11.48, 0.518, 8.769], [1.174, 1.238, 9.555], [10.222, 5.684, 1.77], [0.514, 3.671, 6.307], [14.241, 0.232, 5.883], [6.91, 10.84, 8.223], [2.285, 2.485, 14.727]], "Te": [[14.3, 5.594, 0.64], [11.248, 3.221, 13.864], [11.449, 12.342, 6.093], [12.376, 8.257, 11.232], [3.95, 8.09, 7.312], [1.125, 11.411, 6.312], [14.367, 14.427, 12.905], [7.714, 14.743, 6.348], [11.399, 14.172, 0.223], [8.108, 1.55, 1.2], [8.307, 14.219, 11.698], [13.802, 1.97, 2.55], [11.925, 9.287, 0.484], [3.542, 7.694, 1.271], [6.326, 10.299, 0.674], [7.91, 8.143, 1.429], [13.982, 12.228, 2.566], [14.668, 8.015, 3.314], [9.442, 8.743, 5.894], [4.989, 0.189, 9.169], [14.709, 3.966, 11.342], [10.54, 11.604, 9.263], [1.407, 7.574, 9.769], [5.758, 3.103, 12.754], [8.982, 6.3, 12.168], [4.966, 0.007, 1.019], [2.87, 11.362, 2.314], [5.734, 4.225, 1.915], [1.014, 10.04, 12.924], [10.8, 9.248, 3.388]]}}, "run_times": ["melt and quench on a learned NEP in LAMMPS, and an anneal on PET-MAD-S 1.6, 6 runs (100 atoms): 698 to 1,430 s each on 4 vCPUs (AMD EPYC, Intel Xeon).", "r²SCAN+rVV10 relaxation in VASP, 5 runs (100 atoms): 777 to 1,268 s each on 16 vCPUs (AMD EPYC, Intel Xeon).", "r²SCAN response to a field in VASP, 3 runs (100 atoms): 3,891 to 6,204 s each on 16 vCPUs (AMD EPYC).", "r²SCAN+rVV10 force constants in VASP, 2 runs (100 atoms): 612 to 1,088 s each on 16 vCPUs (AMD EPYC).", "r²SCAN+rVV10 elastic constants in VASP, 5 runs (100 atoms): 756 to 1,774 s each on 16 vCPUs (AMD EPYC, Intel Xeon).", "HSE06 levels in VASP, 4 runs (100 atoms): 160 to 289 s each on 16 vCPUs (AMD EPYC, Intel Xeon).", "r²SCAN optical spectrum in VASP, 4 runs (100 atoms): 387 to 904 s each on 16 vCPUs (AMD EPYC, Intel Xeon).", "r²SCAN response to a field in VASP, with no result: 177 s on 16 vCPUs (AMD EPYC)."]}